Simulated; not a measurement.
{"formula": "Ca2Ga5Ge", "space_group": "Cmcm", "property": "Bader charges", "method": {"name": "r²SCAN, with Bader's analysis of the density", "program": "our DFT code", "known_error": "In our tests on over 100 crystals, our DFT code's and VASP's mean charges of an element differed by 0.01 e in the median, and by about 0.3 e at most, in perchlorates, where our DFT code's match a calculation with all the electrons."}, "notes": ["Sites are numbered by element in the order of the structure's list, and are given only where an element's atoms differ by 0.05 e or more.", "A Bader charge is not an oxidation state: in a salt it's usually smaller, and in an alloy it also counts how the atoms share the space.", "Our own script averages the atoms' charges, and gives any maximum of the density on a bond between two like atoms of a non-metal or metalloid to those atoms.", "Electrons between the atoms, as in an electride, count as an atom's unless the density has a maximum there."], "values": {"mean_charges_e": {"Ca": 1.38, "Ga": -0.33, "Ge": -1.12}, "charges_of_unlike_sites_e": {"Ca1": 1.41, "Ca2": 1.36, "Ga1": -0.3, "Ga2": -0.31, "Ga3": -0.36}, "mean_basin_volumes_Å3": {"Ca": 14.5, "Ga": 21.5, "Ge": 29.6}}, "structure": {"cell": {"a": 4.388, "b": 17.508, "c": 8.641}, "sites": [["Ca", "4a", 0, 0, 0], ["Ca", "4c", 0, 0.1966, 0.25], ["Ga", "4c", 0, 0.4258, 0.25], ["Ga", "8f", 0, 0.1906, 0.6047], ["Ga", "8f", 0, 0.3553, 0.5068], ["Ge", "4c", 0, 0.5672, 0.25]], "relaxed_in": "r²SCAN", "starting_structure": "a calculated one from the Alexandria database"}, "ground_state": {"method": "r²SCAN", "program": "our DFT code", "energy_above_hull_meV_per_atom": 41, "magnetic_order": "none"}, "run_times": {"this_property": ["Our DFT code, r²SCAN single point with Bader charges (16 atoms, 270 k-points): 20 s on 16 vCPUs (AMD EPYC)."]}}